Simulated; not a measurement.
{"formula": "LiNb3O8", "space_group": "Cmcm", "property": "Seebeck coefficient against doping and temperature", "of": {"carriers": "holes"}, "method": {"name": "Boltzmann equation at a constant relaxation time, on r²SCAN's bands with spin–orbit coupling", "program": "The DFT code and BoltzTraP2 26.3.1", "known_error": "In our only tests with gaps over 1 eV in r²SCAN, on three oxides and TiCoSb, whose gaps reach 2.2 eV, it fell short of all 14 measured coefficients, typically by a third. Our checks add no k-points between the lines that a note describes, so a value can occasionally be off by several times what they show, above all where many bands cross near an edge, as in a supercell."}, "notes": ["Each mass is that of one parabolic band with as many holes and the same conductivity or Seebeck coefficient.", "While one sign of carrier conducts, the coefficient depends on how the relaxation time changes with energy, and not on its length. The second set of values has scattering in proportion to the density of states, which in doped crystals missed measurements by more, nearly always falling short, and sometimes had the wrong sign.", "Doping only moves the Fermi level in the static crystal's bands, which is crude at 10²¹ per cm³. Phonon drag and polarons are left out, and whether the crystal can be so doped or so heated isn't calculated.", "The remaining notes are on the crystal's structure and ground state.", "In a wide-gap oxide of Ti, V, Nb, Ta, Mo or W, the gap in r²SCAN is typically 0 to 15% below the measured edge of absorption, by our tests."], "caution": "Some of these results are doubtful; see the notes after them.", "values": {"net_doping_per_cm3": [1e+18, 1e+19, 1e+20, 1e+21], "seebeck_coefficient_microvolt_per_K": {"300 K": [739, 540, 342, 146], "600 K": [792, 594, 396, 197], "900 K": [824, 626, 427, 229]}, "seebeck_coefficient_with_scattering_by_density_of_states_microvolt_per_K": {"300 K": [730, 532, 333, 140], "600 K": [784, 585, 387, 187], "900 K": [808, 610, 411, 211]}, "seebeck_coefficient_by_axis_microvolt_per_K": {"a": {"300 K": [749, 550, 352, 156], "600 K": [795, 597, 398, 197], "900 K": [823, 624, 426, 226]}, "b": {"300 K": [905, 706, 507, 286], "600 K": [883, 684, 484, 273], "900 K": [875, 676, 477, 271]}, "c": {"300 K": [713, 515, 316, 114], "600 K": [771, 572, 374, 178], "900 K": [815, 616, 418, 223]}}, "conductivity_over_relaxation_time_1e18_per_ohm_m_s": {"300 K": [0.0049, 0.049, 0.49, 4.6], "600 K": [0.0042, 0.041, 0.41, 3.9], "900 K": [0.0035, 0.035, 0.35, 3.3]}, "conductivity_over_relaxation_time_by_axis_1e18_per_ohm_m_s": {"a": {"300 K": [0.0091, 0.091, 0.91, 9.0], "600 K": [0.0082, 0.082, 0.82, 7.9], "900 K": [0.0069, 0.068, 0.68, 6.5]}, "b": {"300 K": [0.00027, 0.0027, 0.028, 0.42], "600 K": [0.00064, 0.0064, 0.065, 0.74], "900 K": [0.00074, 0.0074, 0.074, 0.78]}, "c": {"300 K": [0.0053, 0.053, 0.52, 4.4], "600 K": [0.0036, 0.036, 0.36, 3.2], "900 K": [0.0028, 0.028, 0.28, 2.6]}}, "fermi_level_below_the_valence_band_top_eV": {"300 K": [-0.17, -0.11, -0.05, 0.02], "600 K": [-0.38, -0.26, -0.14, -0.01], "900 K": [-0.61, -0.43, -0.25, -0.06]}, "conductivity_mass_in_electron_masses": {"300 K": [5.8, 5.8, 5.8, 6.1], "600 K": [6.8, 6.8, 6.8, 7.2], "900 K": [8.1, 8.1, 8.2, 8.6]}, "seebeck_mass_in_electron_masses": {"300 K": [6.7, 6.7, 6.6, 5.9], "600 K": [5.1, 5.1, 5.0, 4.7], "900 K": [4.3, 4.3, 4.3, 4.1]}, "highest_power_factor_over_relaxation_time_1e10_W_per_m_K2_s": {"300 K": 10, "600 K": 15, "900 K": 17}, "doping_at_that_power_factor_per_cm3": {"300 K": 7e+20, "600 K": 1e+21, "900 K": 1e+21}, "seebeck_coefficient_at_that_power_factor_microvolt_per_K": {"300 K": 175, "600 K": 197, "900 K": 229}, "gap_of_these_bands_eV": 3.13}, "structure": {"cell": {"a": 3.804, "b": 20.675, "c": 8.832}, "sites": [["Li", "4c", 0, 0.0139, 0.25], ["Nb", "4c", 0, 0.2596, 0.25], ["Nb", "8f", 0, 0.1274, 0.5562], ["O", "4c", 0, 0.788, 0.25], ["O", "4c", 0, 0.9208, 0.25], ["O", "8f", 0, 0.0645, 0.0746], ["O", "8f", 0, 0.2039, 0.0919], ["O", "8f", 0, 0.3469, 0.0909]], "relaxed_in": "r²SCAN", "starting_structure": "a guess, made by putting other elements into another crystal's structure, and relaxing or resizing it with learned potentials"}, "ground_state": {"method": "r²SCAN", "program": "dft", "energy_above_hull_meV_per_atom": 36, "magnetic_order": "none"}, "notes_on_the_results": {"notes": ["The holes are so heavy that they may hop rather than move in bands, which the calculation assumes.", "The bands have a gap of 3.13 eV, against a gap of 3.14 eV without spin–orbit coupling.", "Within 0.3 eV of their top, the valence bands have maxima at the zone-boundary point k = (0.5, 0.5, 0.5) (one valley, shared by 2 bands), at Γ (one valley, 0.05 eV lower) and at a point near k = (0.33, 0, 0) (2 valleys, 0.27 eV lower). Here k is in the reciprocal axes of the conventional cell. Valleys with a barrier of under 15 meV between them count as one. Where two bands cross, the interpolation can make the crossing look like a valley.", "The sums count the calculated bands' states within 1.2 eV of the band edges, with BoltzTraP2's limit on the Fermi function's argument (fd._FD_XMAX) set to 60. For the second set, our script finds the mean squared velocity at each energy in bins of 0.005 meV, on up to eight randomly shifted k-meshes.", "BoltzTraP2 interpolated the bands from 398 k-points that symmetry leaves distinct, and misses further points near the edges by about 1 meV. The crystal's lattice planes lie up to 10.3 Å apart, so each k-point near a band edge was put on a line of 16 across the zone, at right angles to those planes. As a check, the sums were repeated with lines of half as many, and with a Fourier series that is smoother from one line to the next, each time with other random shifts. That changes the given tables of Seebeck coefficients and conductivities by 2% or less, with a coefficient's size taken as at least 86 μV/K and at most 500.", "The values without an axis are for grains of all orientations side by side. It can conduct under 5% as well along b as it does at best, so the coefficient there is of little use.", "The highest power factor is sought among the dopings of 10¹⁷ to 10²¹ per cm³ that give the coefficient the carriers' own sign, and leave the Fermi level within 0.5 eV of the gap. At 600 and 900 K it is still rising at one of those limits.", "The remaining notes are on the crystal's structure and ground state.", "The crystal lies 36 meV per atom above another structure of this formula, a measured one (COD 9015591) in space group P2_1/c."]}, "run_times": {"this_property": ["r²SCAN+SOC single point with band energies, 3 runs (24 atoms, 36 k-points): from 23 s (bands at 34 k-points) to 49 s (bands at 87 k-points) on 16 vCPUs (AMD EPYC), summing to 95 s.", "r²SCAN+SOC single point with band energies, 2 runs (24 atoms, 36 k-points): 2.0 min (bands at 146 k-points) and 5.6 min (bands at 147 k-points) on 16 vCPUs (Intel Xeon).", "BoltzTraP2, band interpolation and Boltzmann transport, 3 runs (24 atoms, 19 bands): from 12 s (398 irreducible k-points) to 17 s (218 irreducible k-points) on 4 vCPUs (AMD EPYC), summing to 42 s.", "BoltzTraP2, band interpolation and search for valleys (24 atoms, 19 bands, 111 irreducible k-points): 3 s on 4 vCPUs (AMD EPYC).", "Together these used 2.5 vCPU-hours."]}}